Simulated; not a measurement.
{"formula": "Ce5B2N6", "space_group": "C2/m", "property": "band gap", "method": {"name": "HSE06, without phonons or spin–orbit coupling", "program": "dft", "known_error": "In our tests HSE06 left no gap in two magnets that are measured to have one of about 1 eV or more."}, "notes": ["The calculation keeps the crystal's symmetry, so it could miss a gap that needs orbitals or charges to order, or atoms to pair.", "The remaining notes are on the crystal's structure and ground state.", "r²SCAN leaves the 4f electron of trivalent Ce at the Fermi level, which can make an insulator a metal. A partly filled 4f shell has several states in r²SCAN, and a calculation can end in one that is up to 0.1 eV per atom above the lowest.", "r²SCAN can give a metal moments that are too large, or that the real one lacks, and can choose the wrong order."], "caution": "Some of these results are doubtful; see the notes after them.", "structure": {"cell": {"a": 12.173, "b": 3.576, "c": 8.795, "beta": 105.8}, "sites": [["Ce", "2a", 0, 0, 0], ["Ce", "4i", 0.3082, 0, 0.1828], ["Ce", "4i", 0.377, 0, 0.6248], ["B", "4i", 0.0547, 0, 0.588], ["N", "4i", 0.0277, 0, 0.7427], ["N", "4i", 0.1755, 0, 0.5836], ["N", "4i", 0.3462, 0, 0.9215]], "relaxed_in": "r²SCAN", "starting_structure": "a calculated one, made by putting other elements into a structure from the Materials Project or the Crystallography Open Database and relaxing it with the learned potential PET-OMat"}, "values": {"band_gap_eV": 0.0, "sizes_of_the_largest_moments_within_atomic_spheres_μB": {"Ce": 0.92}}, "ground_state": {"method": "r²SCAN", "program": "dft", "energy_above_hull_meV_per_atom": 0, "band_gap_eV": 0.0, "magnetic_order": "ferromagnetic", "kind_of_order_is_decided_in_this_method": false}, "notes_on_the_results": {"notes": ["Neither spin has a gap at the Fermi level in HSE06.", "HSE06's run for the gap ends with other moments than the ground state's: the net moment per formula unit goes from 4.01 to 4.96 μB.", "The remaining notes are on the crystal's structure and ground state.", "The magnetic order is undecided, since the lowest states are too close to rank with confidence."]}, "run_times": {"this_property": ["HSE06 single point with band energies, 2 runs (13 atoms, 108 k-points, bands at 11 k-points, spin-polarised): 16 to 47 min each on 16 vCPUs (AMD EPYC).", "PBEsol+U single point, 2 runs (13 atoms, 16 k-points, spin-polarised): 37 to 66 s each on 4 vCPUs (Intel Xeon).", "PBEsol+U search for the lowest filling of the orbitals (13 atoms, 16 k-points, spin-polarised, light settings): 2.1 min on 4 vCPUs (Intel Xeon Platinum 8124M).", "Together these used 17 vCPU-hours."]}}